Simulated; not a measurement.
{"formula": "Ba3CaBi2O9", "space_group": "P-3m1", "property": "band gap", "method": {"name": "HSE06, without phonons or spin–orbit coupling, but for the values that name the coupling", "program": "dft", "known_error": "In our tests on 150 semiconductors to which it gave 1 to 4 eV, HSE06 missed the measured gap by 0.3 eV on average, and was up to about 1 eV too narrow in ionic ones."}, "notes": ["The change that spin–orbit coupling makes to the gap is from HSE06 made self-consistent with it."], "caution": "The crystal's structure or ground state is in some doubt; see the notes after the results.", "values": {"band_gap_eV": 1.38, "gap_type": "indirect", "valence_top_at": "A", "conduction_bottom_at": "Γ", "least_direct_gap_eV": 1.42, "least_direct_gap_at": "Γ", "band_gap_with_spin_orbit_eV": 1.38, "gap_type_with_spin_orbit": "direct, or nearly so", "least_direct_gap_with_spin_orbit_eV": 1.38}, "structure": {"cell": {"a": 6.065, "c": 7.454}, "sites": [["Ba", "1a", 0, 0, 0], ["Ba", "2d", "1/3", "2/3", 0.3392], ["Ca", "1b", 0, 0, 0.5], ["Bi", "2d", "1/3", "2/3", 0.8301], ["O", "3e", 0.5, 0, 0], ["O", "6i", 0.1716, 0.8284, 0.6794]], "relaxed_in": "r²SCAN", "starting_structure": "a calculated one from the Alexandria database"}, "ground_state": {"method": "r²SCAN", "program": "dft", "energy_above_hull_meV_per_atom": 7, "band_gap_eV": 0.54, "band_gap_with_spin_orbit_eV": 0.54, "magnetic_order": "none"}, "notes_on_the_results": {"notes": ["The coupling changes the ground state's gap, and its direct gaps on average, by so little that the bands are taken not to be inverted by it.", "The remaining notes are on the crystal's structure and ground state.", "The crystal lies 7 meV per atom above another structure of this formula, one from the Materials Project in space group Immm."]}, "run_times": {"this_property": ["HSE06 single point with band energies, 2 runs (15 atoms): 35 s (4×4×4 k-mesh, bands at 3 k-points) and 46 s (100 k-points, bands at 5 k-points) on 16 vCPUs (AMD EPYC).", "HSE06+SOC single point (15 atoms, 4×4×4 k-mesh): 3.0 min on 16 vCPUs (AMD EPYC).", "Together these used 69 vCPU-minutes."]}}